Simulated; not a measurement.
{"formula": "NaCo(CO3)2", "space_group": "R-3", "property": "electric field gradients and quadrupole couplings", "method": {"name": "r²SCAN+U (U = 2.3 eV on Co)", "program": "dft", "known_error": "In our tests on 74 crystals, none a known magnet or with a U, 83 quadrupole couplings lay typically 10% from the measured ones, but small ones can be far off, and in four salts with nearly degenerate d orbitals Fe's Mössbauer splittings were mostly 1.6 to 3 times too large."}, "notes": ["The gradients are for atoms at rest. Vzz is the tensor's principal value of largest size. A coupling is the size of eQVzz/h, for the isotope's tabulated quadrupole moment Q (Stone, IAEA, INDC(NDS)-0833, 2021).", "The remaining notes are on the crystal's structure and ground state.", "In a compound of low-spin Fe, Co or Ni without moments, the gap in r²SCAN+U can be too wide as well as too narrow."], "caution": "Some of these results are doubtful; see the notes after them.", "values": {"sites": {"Na": {"Vzz_1e21_V_per_m2": -1.07, "asymmetry": 0.0, "Vzz_axis": "along c", "isotope": "23Na", "quadrupole_coupling_size_MHz": 2.68, "highest_NQR_line_MHz": 1.34}, "Co": {"Vzz_1e21_V_per_m2": -1.02, "asymmetry": 0.0, "isotope": "59Co", "quadrupole_coupling_size_MHz": 10.4, "highest_NQR_line_MHz": 2.23}, "C": {"Vzz_1e21_V_per_m2": 2.94, "asymmetry": 0.0}, "O": {"Vzz_1e21_V_per_m2": 12.7, "asymmetry": 0.88, "isotope": "17O", "quadrupole_coupling_size_MHz": 7.83, "highest_NQR_line_MHz": 2.11}}}, "structure": {"cell": {"a": 4.596, "c": 15.892}, "sites": [["Na", "3a", 0, 0, 0], ["Co", "3b", 0, 0, 0.5], ["C", "6c", 0, 0, 0.2341], ["O", "18f", 0.0333, 0.2943, 0.2366]], "relaxed_in": "r²SCAN+U (U = 2.3 eV on Co)", "starting_structure": "a calculated one from the Alexandria database"}, "ground_state": {"method": "r²SCAN+U", "program": "dft", "energy_above_hull_meV_per_atom": 0, "magnetic_order": "none"}, "notes_on_the_results": {"notes": ["Where the asymmetry is near 1, Vzz's sign and axis say little.", "The remaining notes are on the crystal's structure and ground state.", "It has no moments but a trace, of 0.07 μB. Its two spins still fill differently shaped orbitals. That is a mixture of low and high spin, which this method can give near a spin crossover, and which may not be real."]}, "run_times": {"this_property": ["r²SCAN+U single point with electric field gradients (10 atoms, 448 k-points, spin-polarised): 24 s on 16 vCPUs (Intel Xeon)."]}}